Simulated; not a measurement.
{"formula": "TaCl3", "space_group": "C2/m", "property": "relaxed structure and ground state", "method": {"name": "PBE", "program": "dft", "in_general": "The crystal is relaxed with density functional theory in a plane-wave PAW code, using PBE, a GGA functional, with spin. DFT starts from a learned potential's guess (PET-MAD or PET-OMat) where that lies near the starting structure, and from the starting structure too where the guess goes far. A few collinear magnetic orders are tried wherever a moment survives, and the relaxation keeps the starting symmetry unless such an order lowers it. All this is at 0 K, for perfectly ordered crystals, without zero-point energy, spin–orbit coupling, a Hubbard U or long-range dispersion forces.", "caveats": ["We have no measured structure of TaCl₃. This layered one is hypothetical, and may not be the solid that was measured."]}, "values": {"volume_Å3_per_atom": 27.53, "density_g_per_cm3": 4.33, "formation_energy_eV_per_atom": -1.216, "band_gap_eV": 0.37, "least_direct_gap_eV": 0.37, "magnetic_order": "none"}, "structure": {"cell": {"a": 6.273, "b": 9.916, "c": 7.151, "beta": 98.03}, "sites": [["Ta", "4g", 0, 0.1331, 0], ["Cl", "4i", 0.2051, 0, 0.2459], ["Cl", "8j", 0.2058, 0.3304, 0.1891]], "relaxed_in": "PBE", "starting_structure": "a calculated one from the Alexandria database", "before_relaxation": {"space_group": "C2/m", "cell": {"a": 6.27, "b": 9.908, "c": 7.111, "beta": 105.27}, "sites": [["Ta", "4g", 0, 0.1333, 0], ["Cl", "4i", 0.2424, 0, 0.2536], ["Cl", "8j", 0.2338, 0.3306, 0.1957]]}}, "notes_on_the_results": {"notes": ["Relaxed TaCl₃: space group C2/m, 8 atoms in the primitive cell, 27.53 Å³ per atom, 4.33 g/cm³", "Neighbours: Ta has 6 Cl (2 at 2.42, 2 at 2.46 and 2 at 2.61 Å) and 1 Ta at 2.64 Å [TaCl₆ octahedron, angles 80 to 114°]. Cl1 has 2 Ta at 2.42 Å (66° apart). Cl2 has 2 Ta at 2.46 and 2.61 Å (100° apart).", "The strongest bonds, judged by their lengths, form layers, and the shortest contact between those is Cl–Cl at 4.34 Å.", "DFT ends in this structure both from the starting structure and from a learned potential's guess.", "Formation energy: −1.216 eV per atom, from bcc Ta (space group Im-3m) and Cl₂ molecules.", "Magnetism: no moments. No lower state came from starting with parallel or opposed spins.", "Band gap (PBE): 0.37 eV, direct, at the zone-boundary point k = (0, 1, 0). Here k is in the reciprocal axes of the conventional cell."]}, "run_times": {"this_calculation": ["The learned potential PET-MAD, first guess at the structure, which DFT may not use (8 atoms): 10 s on 4 vCPUs (AMD EPYC).", "PBE single point, 7 runs (8 atoms): from 3 s (60 k-points, light settings) to 18 s (192 k-points) on 4 vCPUs (AMD EPYC), summing to 77 s.", "PBE relaxation, 5 runs (8 atoms): from 5 s (84 k-points, 2 steps) to 35 s (100 k-points, 15 steps) on 4 vCPUs (AMD EPYC), summing to 67 s.", "PBE relaxation (8 atoms, 192 k-points, 2 steps): 10 s on 16 vCPUs (Intel Xeon).", "PBE single point with band energies, 2 runs (8 atoms, 120 k-points): 5 s (bands at 24 k-points) and 25 s (bands at 167 k-points) on 4 vCPUs (AMD EPYC).", "Together these used 15 vCPU-minutes."]}}